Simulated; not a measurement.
{"material": "amorphous Si₄₅As₂₅Se₃₀", "nominal_atomic_percent": {"As": 25.0, "Se": 30.0, "Si": 45.0}, "how_its_cells_were_made": "A learned potential (a NEP) cooled 6 melts of about 100 atoms (starting temperature 1200 K) at 0.7 K/ps, under 0.3 GPa, and another, PET-MAD, annealed them. VASP, in r²SCAN+rVV10 without spin, then relaxed each glass's atoms and volume at 0 K. The melts were cooled under a load, which was chosen to bring six trial glasses near their measured densities. So fast a quench leaves more disorder than a real glass has, and the composition may really crystallise or unmix.", "cell": "Number 1 of 6. One cell's values scatter about the glass's.", "atoms_in_the_cell": {"As": 24, "Se": 29, "Si": 44}, "structure": {"method": "A learned potential's quench, last relaxed in r²SCAN+rVV10 by our DFT code.", "cubic_cell_side_angstrom": 13.556, "positions_angstrom": {"As": [[0.96, 4.57, 2.26], [0.96, 10.52, 1.05], [7.09, 2.59, 10.08], [4.06, 11.52, 3.62], [12.22, 8.83, 7.36], [1.08, 0.77, 9.6], [4.45, 9.24, 2.57], [4.41, 8.84, 6.69], [4.41, 5.57, 1.12], [10.42, 9.94, 10.53], [5.47, 1.68, 13.47], [4.49, 5.24, 4.64], [6.55, 0.13, 10.04], [6.04, 7.07, 7.36], [9.56, 4.16, 6.3], [12.22, 6.81, 4.43], [2.63, 12.94, 10.82], [1.02, 9.23, 4.71], [4.55, 12.59, 7.19], [5.67, 3.58, 8.35], [6.07, 2.12, 6.42], [9.76, 1.67, 5.8], [7.87, 10.67, 7.03], [1.01, 8.07, 1.31]], "Se": [[8.6, 0.76, 7.77], [8.17, 7.8, 2.43], [13.13, 3.2, 12.32], [9.28, 7.47, 5.51], [3.28, 8.45, 12.16], [11.18, 1.95, 9.98], [9.11, 3.07, 13.16], [11.54, 12.44, 7.66], [1.84, 1.07, 0.49], [11.2, 10.1, 3.1], [11.06, 3.53, 2.61], [2.44, 2.54, 6.87], [11.21, 5.71, 8.56], [2.26, 11.87, 7.1], [7.27, 8.95, 12.72], [0.48, 10.67, 9.86], [11.43, 6.26, 12.02], [7.9, 0.96, 2.48], [0.31, 12.64, 4.11], [2.8, 5.42, 10.24], [4.73, 11.92, 13.29], [5.97, 9.95, 9.98], [1.31, 6.32, 7.52], [7.45, 10.52, 4.67], [8.04, 11.53, 1.41], [7.97, 6.43, 10.31], [3.78, 2.01, 3.35], [13.11, 3.54, 5.57], [11.39, 0.38, 1.06]], "Si": [[2.27, 5.79, 3.9], [3.6, 0.33, 12.78], [4.44, 6.71, 11.18], [10.25, 7.58, 7.6], [11.31, 7.04, 0.61], [10.27, 0.02, 9.21], [13.01, 1.15, 11.18], [9.09, 6.34, 0.91], [13.42, 10.62, 3.16], [5.62, 10.55, 7.79], [11.27, 4.57, 4.66], [6.3, 13.32, 12.37], [3.31, 3.25, 10.89], [2.46, 8.07, 3.23], [6.04, 7.61, 9.69], [8.67, 9.44, 0.87], [13.31, 7.34, 11.21], [5.03, 3.87, 2.72], [7.86, 3.02, 5.17], [5.51, 3.27, 11.74], [9.23, 0.98, 0.57], [12.98, 6.41, 2.18], [7.64, 6.68, 12.59], [5.67, 5.41, 12.69], [4.31, 0.1, 9.31], [8.09, 8.32, 7.28], [11.97, 10.58, 8.87], [1.8, 2.95, 12.68], [4.14, 3.02, 5.4], [8.44, 12.67, 12.94], [0.5, 5.65, 5.48], [13.06, 7.08, 8.76], [2.07, 11.33, 4.88], [10.12, 12.22, 11.27], [5.27, 9.81, 4.7], [1.61, 6.97, 12.74], [2.26, 4.95, 0.3], [11.02, 9.41, 0.9], [11.98, 12.98, 12.57], [7.34, 3.16, 2.88], [12.69, 9.59, 11.35], [12.57, 10.78, 13.3], [9.06, 4.14, 1.64], [3.67, 2.28, 8.82]]}}, "density": {"method": "The volume that VASP's r²SCAN+rVV10 gave after the learned potential's quench.", "known_error": "It was about 4% under the measured density in 32 chalcogenide glasses and films.", "g_per_cm3": 3.55}, "thermal_conductivity": {"method": "Calculated by the harmonic theory of Allen and Feldman, in r²SCAN+rVV10 without spin, by our plane-wave PAW DFT code. That relaxed the cell's atoms again at its volume, to 0.003 eV/Å, and found its force constants by perturbation theory, at 300 eV and Γ. They were interpolated to 4×4×4 wavevectors, with the long-ranged forces of the Born charges. A mode's diffusivity sums its couplings to the others by the heat flux, and we gave that sum's delta function a Gaussian's standard deviation of 0.66 meV, which is four spacings of the lower half of the modes. The modes have Bose–Einstein statistics, and the structure is frozen at every temperature. Anharmonicity, the long free paths of sound waves, any electrons' heat and a film's interfaces are left out.", "known_error": "It usually reads low, and it failed its check on changes. For about 35 chalcogenide glasses and films at room temperature, it gave a median of about 0.75 of the measured value, and 0.6 to 1.15 for eight in ten. Most bulk selenides read about 0.7, as did Ge₂Sb₂Te₅, the best-measured film, while one laboratory's films and two Te-rich glasses mostly read high. It followed the changes among bulk Ge–Ga–Se glasses, but among like tellurides it did worse than assuming none. Other temperatures are unchecked, and many such glasses soften or crystallise below 600 K.", "at_300_k_w_per_m_k": 0.218, "along_x_y_and_z_at_300_k_w_per_m_k": [0.248, 0.181, 0.223], "by_temperature_w_per_m_k": {"100 K": 0.173, "150 K": 0.195, "200 K": 0.206, "250 K": 0.213, "300 K": 0.218, "400 K": 0.222, "500 K": 0.225, "600 K": 0.226}}, "dielectric_response": {"method": "Perturbation theory in r²SCAN+rVV10 by our DFT code, on one shifted k-point, with the ions' part from the harmonic modes at Γ. One soft mode can dominate that part in a cell.", "known_error": "These weren't checked against measurements, and defect levels in a quenched cell's gap can inflate them. In 99 chalcogenide cells the electronic constant was a median 6% above that of a method in VASP, and the static one 9%.", "electronic_dielectric_constant": 8.18, "static_dielectric_constant": 10.1, "mean_born_charges_e": {"As": -0.65, "Se": -1.41, "Si": 1.28}}, "run_times": ["r²SCAN+rVV10 relaxation, perturbation theory with a field and Allen–Feldman sums in our DFT code (97 atoms): 568 s on 16 vCPUs (AMD EPYC)."]}